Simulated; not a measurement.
{"formula": "YbNi3Ga2", "space_group": "P6/mmm", "property": "relaxed structure and formation energy", "method": {"name": "r²SCAN", "program": "our DFT code", "known_error": "On alloys and other crystals with few anions or none in our tests, it missed measured formation enthalpies by 0.05 eV per atom and volumes by 1.5% on average. Its competing phases and elements may have used any of our builds. Put on one zero, their energies agreed within 0.13 meV per atom in nine of ten, but about one magnetic run in fifty ended in another state."}, "notes": ["A learned potential took the relaxation's first steps, and DFT finished it. No distortion of lower symmetry was looked for, except any that an order of spins or orbitals brings, so the crystal may be unstable against one.", "The hull is built from a list of measured and predicted phases of these elements, in the same method. Most of those were relaxed by a learned potential and then loosely by DFT, which in a few left the potential's cell as it was.", "In our tests the cohesive energies of 22 transition metals missed by 0.4 eV per atom on average, and a compound carries its elements' errors in proportion.", "The states at the Fermi level are averaged over about 0.1 eV.", "A label such as Yb1 counts that element's sites, in the structure's order.", "The formation energy is relative to fcc Yb, ferromagnetic fcc Ni and α-Ga.", "r²SCAN binds trivalent Yb too weakly, by about 0.6 eV for each Yb atom beyond its usual error, and divalent YbCl₂ by 0.4, in our tests against measurement. It also puts Yb's filled 4f levels too high, which narrows the gap of a compound of divalent Yb or closes it."], "caution": "Some of these results are doubtful; see the notes after them.", "values": {"formation_energy_eV_per_atom": -0.511, "energy_above_hull_meV_per_atom": 0, "cohesive_energy_eV_per_atom": 4.12, "band_gap_eV": 0.0, "states_at_fermi_level_per_eV_per_atom": 0.9, "unenhanced_sommerfeld_coefficient_mJ_per_K2_per_mol_of_atoms": 2.11, "density_g_per_cm3": 9.26, "volume_Å3_per_atom": 14.6, "magnetic_order": "ferromagnetic", "kind_of_order_is_decided_in_this_method": false, "net_moment_μB_per_formula_unit": 0.23, "formation_energy_with_spin_orbit_eV_per_atom": -0.523, "band_gap_with_spin_orbit_eV": 0.0, "states_at_fermi_level_with_spin_orbit_per_eV_per_atom": null, "dimensions_of_bonding": 3, "is_polar": false, "nearest_neighbours_Å": {"Ni–Ga": 2.41, "Ni–Ni": 2.48, "Yb–Ni": 2.76, "Yb–Ga": 3.02}, "neighbours": {"Yb1": "6 Ni at 2.76 Å and 12 Ga at 3.43 Å", "Yb2": "6 Ga at 3.02 Å and 12 Ni (6 at 3.05 and 6 at 3.20 Å)", "Ni1": "4 Ni at 2.48 Å, 4 Ga at 2.50 Å and 4 Yb at 3.20 Å", "Ni2": "4 Ga at 2.41 Å, 4 Ni (2 at 2.48 and 2 at 2.76 Å) and 3 Yb (1 at 2.76 and 2 at 3.05 Å)", "Ga": "6 Ni (4 at 2.41 and 2 at 2.50 Å), 2 Ga at 2.84 Å and 4 Yb (2 at 3.02 and 2 at 3.43 Å) [1 more Ga at 3.20 Å]"}, "shortest_distances_of_other_pairs_Å": {"Yb–Yb": 3.84}, "lowest_mixture_of_other_formulas": null, "energy_above_that_mixture_meV_per_atom": null}, "structure": {"cell": {"a": 8.888, "c": 3.841}, "sites": [["Yb", "1a", 0, 0, 0], ["Yb", "2d", "1/3", "2/3", 0.5], ["Ni", "3f", 0.5, 0, 0], ["Ni", "6l", 0.1791, 0.3582, 0], ["Ga", "6k", 0.32, 0, 0.5]], "relaxed_in": "r²SCAN", "before_relaxation": {"source": "a calculated one from the Materials Project", "space_group": "P6/mmm", "cell": {"a": 8.927, "c": 3.875}, "sites": [["Yb", "1a", 0, 0, 0], ["Yb", "2d", "1/3", "2/3", 0.5], ["Ni", "3f", 0.5, 0, 0], ["Ni", "6l", 0.1766, 0.3532, 0], ["Ga", "6k", 0.323, 0, 0.5]]}}, "notes_on_the_results": {"notes": ["Two compounds that might be among its lowest competing phases, Yb₂Ni₁₄Ga₃ (structure by analogy, space group P6_3/mmc, with 38 atoms in its primitive cell) and Yb₂Ni₅Ga₅ (structure by analogy, space group Pm, with 36 atoms in its primitive cell), went uncalculated, so the energy above the hull may be too low.", "The values with spin–orbit coupling rest on a further run, with no atom moved and the spins started along c. All the others leave it out. In our tests on six compounds, our DFT code and VASP differed by 0.01 eV per atom on average in the coupling's effect on the formation energy. The states vary steeply with energy near the Fermi level, so their average can be far from the density at that level itself.", "Another structure of this formula, one built by analogy with a form of LuNi₃Ga₂, in space group P-62m, lies 1 meV per atom above the crystal, which counts as a tie, and has nearly the same volume.", "The relaxed crystal is itself among the listed phases, one from the Materials Project, and the Materials Project or the COD lists a sample in its space group.", "The magnetic order is undecided, since the lowest states are too close to rank with confidence. DFT often gives a metal weak moments that the real one lacks, so this one's may not be real."]}, "run_times": {"relaxation_and_ground_state": ["Our DFT code, r²SCAN single point, with its SCF unconverged (18 atoms, 54 k-points, spin-polarised): 4.0 min on 4 vCPUs (AMD EPYC).", "Our DFT code, r²SCAN single point, with its SCF unconverged (18 atoms, 648 k-points, spin-polarised): 5.2 min on 16 vCPUs (AMD EPYC).", "Our DFT code, r²SCAN single point, 7 runs (spin-polarised): from 2.5 min (18 atoms, 144 k-points, light settings) to 30 min (36 atoms, 80 k-points, light settings) on 16 vCPUs (AMD EPYC), summing to 52 min.", "Our DFT code, r²SCAN single point, 2 runs (18 atoms, 144 k-points, spin-polarised, light settings): 3.9 to 6.3 min each on 4 vCPUs (AMD EPYC).", "Our DFT code, r²SCAN single point, 3 runs (18 atoms, spin-polarised): from 2.6 min to 11 min (both of those: 648 k-points) on 32 vCPUs (AMD EPYC), summing to 19 min.", "Our DFT code, r²SCAN relaxation, 2 runs (18 atoms, spin-polarised): 5.4 min (250 k-points, 5 steps) and 9.8 min (648 k-points, 4 steps) on 16 vCPUs (AMD EPYC).", "Our DFT code, r²SCAN relaxation (18 atoms, 648 k-points, spin-polarised, 4 steps): 22 min on 32 vCPUs (AMD EPYC).", "Our DFT code, r²SCAN single point (18 atoms, 144 k-points, light settings): 14 s on 4 vCPUs (AMD EPYC).", "Our DFT code, r²SCAN single point, 4 runs (36 atoms, spin-polarised): from 28 s (80 k-points, light settings) to 3.8 min (324 k-points) on 16 vCPUs (AMD EPYC), summing to 6.8 min.", "Our DFT code, r²SCAN relaxation, 2 runs (36 atoms, 324 k-points, spin-polarised, 4 steps): 2.4 to 7.3 min each on 16 vCPUs (AMD EPYC).", "Our DFT code, r²SCAN relaxation, with its SCF unconverged (18 atoms, 648 k-points, spin-polarised): 4.9 min on 16 vCPUs (AMD EPYC).", "Our DFT code, r²SCAN single point with band energies, with its SCF unconverged (18 atoms, 648 k-points, bands at 108 k-points, spin-polarised): 6.2 min on 16 vCPUs (AMD EPYC).", "Our DFT code, r²SCAN single point with band energies (18 atoms, 648 k-points, bands at 108 k-points, spin-polarised): 8.0 min on 32 vCPUs (AMD EPYC).", "Our DFT code, r²SCAN single point with density of states (18 atoms, 128 k-points, 1,024-point k-mesh for the density of states, spin-polarised): 4.3 min on 16 vCPUs (AMD EPYC).", "Our DFT code, r²SCAN+SOC single point with density of states (18 atoms, 128 k-points, 1,024-point k-mesh for the density of states): 1.9 min on 16 vCPUs (AMD EPYC).", "Together these used 55 vCPU-hours."]}}